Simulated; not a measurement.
{"formula": "PdCu3Au4", "space_group": "P4/mmm", "property": "orbital make-up of the electronic states", "method": {"name": "r²SCAN, with Löwdin's projections of the states", "program": "our DFT code", "known_error": "In our tests on 61 crystals, our DFT code and VASP agreed within 0.05 eV on a centre and 1 point on a share nine times in ten, but another choice of orbitals often changes a share by 10 to 60% of itself, and typically moves a centre by 0.1 eV, or by 0.3 for an early metal's d and 0.7 for a metal's p."}, "notes": ["Our DFT code projects the states on free atoms' orbitals, made orthogonal by Löwdin's method, and our own script averages over energy, so counts and shares are approximate.", "A shell's centre is the mean energy of the middle 80% of its filled states, over all its element's atoms, and its marks are the means around their 10% and 90% points. Its count includes its share of the bonds, so a formally empty shell has one too.", "Energies are from the Fermi level, and states are counted down to −12 eV. A shell may have gaps between its marks, so its centre is a mean and needn't be a level. Weight in a distant band can pull a mark far out, and the centre too.", "Densities of states are of both spins, and are converged to about 5%, except beside narrow peaks and in dips. Those at the Fermi level are averaged over about 0.1 eV, so beside a steep edge they take in its tail.", "These states are calculated without spin–orbit coupling, which would split Au 5d."], "caution": "Some of these results are doubtful; see the notes after them.", "structure": {"cell": {"a": 2.904, "c": 14.163}, "sites": [["Pd", "1a", 0, 0, 0], ["Cu", "1b", 0, 0, 0.5], ["Cu", "2g", 0, 0, 0.256], ["Au", "2h", 0.5, 0.5, 0.1365], ["Au", "2h", 0.5, 0.5, 0.3781]], "relaxed_in": "r²SCAN", "starting_structure": "a calculated one from the Materials Project"}, "values": {"filled_shells": {"Pd 4d": {"electrons_per_atom": 9.5, "centre_eV": -2.16, "lower_mark_eV": -4.9, "upper_mark_eV": -0.8}, "Cu 3d": {"electrons_per_atom": 9.8, "centre_eV": -2.49, "lower_mark_eV": -4.5, "upper_mark_eV": -1.7}, "Au 5d": {"electrons_per_atom": 9.7, "centre_eV": -4.62, "lower_mark_eV": -6.3, "upper_mark_eV": -2.1}}, "states_at_the_fermi_level_per_eV_per_atom": 0.3, "mean_states_per_eV_per_atom_in_ranges_from_the_fermi_level": {"−1.5 to 0 eV": 0.66, "−0.3 to 0 eV": 0.32, "0 to 0.3 eV": 0.28, "0 to 1.5 eV": 0.27}, "shares_at_the_fermi_level_percent": {"Au 5d": 16, "Pd 4d": 15, "Cu 3d": 13, "the rest": 57}, "states_at_the_fermi_level_per_eV_per_atom_of_its_element": {"Pd 4d": 0.36, "Cu 3d": 0.1, "Au 5d": 0.092}}, "ground_state": {"method": "r²SCAN", "program": "our DFT code", "energy_above_hull_meV_per_atom": 10, "magnetic_order": "none"}, "notes_on_the_results": {"notes": ["Within 1.5 eV of the Fermi level the density of states, per eV and atom and averaged over about 0.1 eV, is highest (1.07) at −1.05 eV. Within 1.5 eV of the Fermi level it is lowest (0.25) at +0.75 eV.", "The rest of the states lies in shells that aren't named, such as most elements' outer s, or in no orbital, as between the atoms. At the Fermi level it is so large that the named shells are a poor description. Most metals' empty p shells aren't projected on, so their neighbours' counts and shares take in part of that weight."]}, "run_times": {"this_property": ["Our DFT code, r²SCAN single point with density of states (8 atoms, 432 k-points, 2,645-point k-mesh for the density of states): 16 s on 16 vCPUs (AMD EPYC)."]}}